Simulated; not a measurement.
{"formula": "MgZrPd2Al2", "space_group": "P-3m1", "property": "orbital make-up of the electronic states", "method": {"name": "r²SCAN, with Löwdin's projections of the states", "program": "our DFT code", "known_error": "In our tests on 61 crystals, our DFT code and VASP agreed within 0.05 eV on a centre and 1 point on a share nine times in ten, but another choice of orbitals often changes a share by 10 to 60% of itself, and typically moves a centre by 0.1 eV, or by 0.3 for an early metal's d and 0.7 for a metal's p."}, "notes": ["Our DFT code projects the states on free atoms' orbitals, made orthogonal by Löwdin's method, and our own script averages over energy, so counts and shares are approximate.", "A shell's centre is the mean energy of the middle 80% of its filled states, over all its element's atoms, and its marks are the means around their 10% and 90% points. Its count includes its share of the bonds, so a formally empty shell has one too.", "Energies are from the Fermi level, and states are counted down to −12 eV, or −17 for Zr 4d and Al 3p. A shell may have gaps between its marks, so its centre is a mean and needn't be a level. Weight in a distant band can pull a mark far out, and the centre too.", "Densities of states are of both spins, and are converged to about 5%, except beside narrow peaks and in dips. Those at the Fermi level are averaged over about 0.1 eV, so beside a steep edge they take in its tail.", "The rest of the states lies in shells that aren't named, such as most elements' outer s, or in no orbital, as between the atoms. Most metals' empty p shells aren't projected on, so their neighbours' counts and shares take in part of that weight."], "structure": {"cell": {"a": 4.402, "c": 6.035}, "sites": [["Mg", "1a", 0, 0, 0], ["Zr", "1b", 0, 0, 0.5], ["Pd", "2d", "1/3", "2/3", 0.2425], ["Al", "2d", "1/3", "2/3", 0.7698]], "relaxed_in": "r²SCAN", "starting_structure": "a calculated one from the Alexandria database"}, "values": {"filled_shells": {"Zr 4d": {"electrons_per_atom": 3.1, "centre_eV": -2.09, "lower_mark_eV": -5.2, "upper_mark_eV": -0.2}, "Pd 4d": {"electrons_per_atom": 9.3, "centre_eV": -3.72, "lower_mark_eV": -4.9, "upper_mark_eV": -2.3}, "Al 3p": {"electrons_per_atom": 2.5, "centre_eV": -2.85, "lower_mark_eV": -5.7, "upper_mark_eV": -0.5}}, "states_at_the_fermi_level_per_eV_per_atom": 0.55, "mean_states_per_eV_per_atom_in_ranges_from_the_fermi_level": {"−1.5 to 0 eV": 0.51, "−0.3 to 0 eV": 0.55, "0 to 0.3 eV": 0.48, "0 to 1.5 eV": 0.41}, "shares_at_the_fermi_level_percent": {"Zr 4d": 46, "Al 3p": 27, "Pd 4d": 16, "the rest": 11}, "states_at_the_fermi_level_per_eV_per_atom_of_its_element": {"Zr 4d": 1.52, "Pd 4d": 0.27, "Al 3p": 0.45}}, "ground_state": {"method": "r²SCAN", "program": "our DFT code", "energy_above_hull_meV_per_atom": 109, "magnetic_order": "none"}, "notes_on_the_results": {"notes": ["Within 1.5 eV of the Fermi level the density of states, per eV and atom and averaged over about 0.1 eV, is highest (0.59) at −0.70 eV. Within 1.5 eV of the Fermi level it is lowest (0.29) at +1.45 eV."]}, "run_times": {"this_property": ["Our DFT code, r²SCAN single point with density of states (6 atoms, 486 k-points, 3,179-point k-mesh for the density of states): 24 s on 4 vCPUs (AMD EPYC)."]}}